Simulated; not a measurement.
{"subject": "GaAlAs₂ with Si on 3.12% of the Ga sites (3.4×10²⁰ cm⁻³)", "series": ["Dopants on 3.12% of the Ga sites of GaAlAs₂ (3.4×10²⁰ cm⁻³)", "Si on Ga in GaAlAs₂"], "host": {"name": "GaAlAs₂", "space_group": "P-4m2", "conventional_vectors_ang": {"a": [0.0, -4.014, 0.0], "b": [4.014, 0.0, 0.0], "c": [0.0, 0.0, 5.669]}, "about": "Its lattice was relaxed beforehand in our DFT code, with r²SCAN. It's an ordered model of an alloy whose real crystals are usually disordered.", "conduction_edge_at": "R", "valence_edge_at": "Γ"}, "cell": {"about": "One neutral dopant in a periodic cell with the undoped lattice, so the dopants form an ordered array, all of them substitutional, with no pairs, clusters or compensating defects. It doesn't show whether so much can be dissolved, or how much of it would be active in a real sample. In particular, one neutral dopant can't form a negative DX centre by taking another's electron.", "formula": "Ga31Al32As64Si", "nearest_dopants_apart_ang": 16.0, "vectors_ang": [[8.028, 8.028, 11.338], [8.028, -8.028, -11.338], [-8.028, 8.028, -11.338]]}, "structure": {"method": "r²SCAN in VASP 6.6.1 (our patched build), on a k-mesh of 3×3×3, through Γ, with our own optimiser. PBEsol first relaxed 6 starts with no symmetry in a cell of 64 atoms: the dopant on its site, with its neighbours moved out or in, with a bond broken in either of two ways, and shaken. r²SCAN then relaxed the lowest few there, each with the symmetry that it nearly had, and the best once more with no symmetry and a bond stretched. The lowest, and up to three others that might be lower at this concentration, were then relaxed in this cell. A form with less symmetry is taken only if it's lower by about 0.03 eV. In r²SCAN, a dopant whose valence differs from the replaced atom's began with a moment, and unless one is given lost it, or was lower without it. A hybrid's own relaxation, which wasn't run, might trap a carrier that this leaves free.", "site": "Ga site, beside 4 As", "point_group": "-42m", "keeps_the_site's_symmetry": true, "dopant's_move_ang": 0.0, "bonds_ang": ["As 2.408", "As 2.408", "As 2.408", "As 2.408"], "the_replaced_atom's_bonds_ang": ["As 2.460", "As 2.460", "As 2.460", "As 2.460"], "atoms_near_the_dopant_ang": ["Si 0.000 0.000 0.000", "As 0.000 1.968 1.388", "As 1.968 0.000 -1.388", "As -1.968 0.000 -1.388", "As 0.000 -1.968 1.388", "Al 2.021 1.993 2.835", "Al 1.993 2.020 -2.835", "Al -1.993 -2.020 -2.835", "Al -2.020 -1.993 2.835", "Al -1.993 2.021 -2.835", "Al 2.021 -1.993 2.835", "Al 1.993 -2.020 -2.835", "Al -2.020 1.993 2.835", "Ga 0.000 4.023 -0.025", "Ga 4.023 0.000 0.026", "Ga 0.000 -4.023 -0.025", "Ga -4.023 0.000 0.026"]}, "lattice_strain": {"no_result": "It's left out, as this cell's k-mesh is too coarse. "}, "bands": {"method": "Each method is a self-consistent run in VASP 6.6.1 (our patched build) on the structure above, with a Gaussian smearing of 0.08 eV and no spin–orbit coupling. Our own script unfolds its orbitals by projecting them on the host's Bloch states. A doped cell's band edge is where most of the weight of the host's edge state has gone, so the dopant's own states may lie in the gap beyond it. Where the dopant splits degenerate states, an edge or valley is the mean of those that fold onto one k-point of the cell. Changes are from the same cell with no dopant, and an edge's own shift is against the mean potential at the cores of the host's atoms beyond the dopant's neighbours. A share on an atom is that of the weight within all the atoms' spheres. Carriers count as free where over half of their orbital (or 35%, if that gives a whole number of them) lies on the host's few states nearest the edge, or nearly all on its nearest dozen, and the edge itself holds some. Two filled orbitals that share one such state evenly count as one. The plane waves reach 430 eV, with the PAW files Al_GW, As_GW, Ga_d_GW and Si_GW. The undoped host's Fermi surface for that many carriers comes from fine k-meshes of its primitive cell, in the same method, at 0 K, and gives the rigid bands' values. The unfolded band's shift and slope at 4 pairs of k-points then give the values with the dopant, and those with the same carriers in a uniform background in its place. Those points lie away from the array's Bragg planes, on HSE06's surface for the nearest of 0.5, 1, 2 or 3 carriers in the cell. An ordered array also slows an orbital just by mixing in the host's states that it folds nearby, as a random alloy wouldn't. So the slope is divided by that which the same mixture of up to 14 of the nearest would have in the rigid bands. The Fermi level and the edges keep the array's repulsion between those states, except among nearly level ones, whose mean is taken. The optical mass is ne²/ε₀ωp², with ωp unscreened, so a measured plasma edge lies lower by about √ε∞. It has no enhancement by phonons. None of these functionals has the carriers' dynamical screening, which narrows a real doped crystal's gap, and only the hybrid has part of their exchange. The absorption edge is the lowest vertical transition that the carriers don't block, whether or not it's allowed, with no excitons or band tails. The band that holds no carriers is taken to shift as its edge does. The array folds host states near the conduction edge onto each other, and the dopant's self-consistent potential mixes them. The scattering potential is the root-mean-square matrix element between those that first become nearly level, about 0.00 eV from the edge and 1.11 Å⁻¹ apart, times the cell's volume. Where a second band is nearly level at the same wavevector, the mean includes the element with it too, which may be zero by symmetry. In the Born approximation the rate of scattering between them goes as its square. It isn't a mobility, and says nothing of scattering between other states. It's left out where the dopant mixes them strongly with further levels.", "known_error": "The masses missed our check against measured plasma energies: for 10 pairs of host and dopant, HSE06's median error was 32%, and the meta-GGAs' 19 to 34%. In HSE06, Mo in In₂O₃ got no mass, and counts as a miss. P in Ge was within 1%, Sn in In₂O₃ about 10% too light, C in GaAs 45% too heavy, and Nb in SrTiO₃ 65% too light. Two labs' masses for Al in ZnO themselves differ by a factor of 1.8. The rise of the absorption edge, or of the Fermi level over the valence edge, missed our check: for 10 donors in oxides and GaN, HSE06's was always above the measured one, by a median of 0.24 eV, or 82%, and the meta-GGAs' by 0.23 to 0.29 eV. It had the right order in 39 of the 41 pairs of one lab's samples that differ by over 0.05 eV. The gap's narrowing by carriers missed our check: for Si in β-Ga₂O₃ and Zn in GaAs, HSE06 gave only about 12% of that inferred from measurements, and the meta-GGAs about 5%. In our tests on F in ZnO and Al in Si, a cutoff of 620 eV with finer grids moved the meta-GGAs' change of gap, Fermi level and mass by at most 1%. For Al in 54 atoms of Si, a finer k-mesh moved HSE06's by 3%, 1% and under 1%. The array's shape matters. For 147 dopants in two shapes of cell, scaled to one concentration, r²SCAN's change of gap differed by a median of 0.012 eV (28% of it), and for one in ten by over 0.04 eV, or more than its own size. Between two shapes of cell, for 120 donors and acceptors in r²SCAN, the dopant's effect on the Fermi level differed by a median of 0.006 eV (2% of its depth), and for one in ten by over 0.04 eV (9%). Its effect on the mass differed by under 4% of the mass for nine in ten. ", "r²SCAN, a meta-GGA": {"k_mesh": "3×3×3, through Γ", "spin": "It was run without spin.", "outcome": "Each dopant gives 1 free electron to the host's conduction band, or 3.4×10²⁰ cm⁻³.", "undoped_gap_eV": 1.448, "gap_change_eV": -0.047, "conduction_edge": {"shift_eV": -0.07, "weight_kept_percent": 95, "on_the_dopant_percent": 3.9, "split_between": [{"shift_eV": -0.148, "weight_percent": 35}, {"shift_eV": -0.039, "weight_percent": 48}, {"shift_eV": 0.041, "weight_percent": 11}]}, "valence_edge": {"shift_eV": -0.024, "weight_kept_percent": 99, "on_the_dopant_percent": 0.1}, "next_valleys": [{"band": "conduction", "at": "Γ", "from_the_edge_when_undoped_eV": 0.074, "change_eV": 0.002}, {"band": "conduction", "at": "0.94 of the way from Γ to M", "from_the_edge_when_undoped_eV": 0.304, "change_eV": 0.021}], "free_electrons": {"with_the_dopant": {"fermi_level_above_the_conduction_edge_eV": 0.344, "fermi_level_above_the_valence_edge_eV": 1.746, "absorption_edge's_rise_eV": 0.237, "optical_mass_in_electron_masses": 0.286, "unscreened_plasma_energy_eV": 1.28}, "undoped_in_a_uniform_background": {"gap_change_eV": -0.002, "fermi_level_above_the_conduction_edge_eV": 0.355, "absorption_edge's_rise_eV": 0.293, "optical_mass_in_electron_masses": 0.275, "unscreened_plasma_energy_eV": 1.31}, "undoped_with_rigid_bands": {"fermi_level_above_the_conduction_edge_eV": 0.357, "absorption_edge's_rise_eV": 0.296, "optical_mass_in_electron_masses": 0.275, "optical_mass_by_axis": {"across c": 0.252, "along c": 0.337}, "unscreened_plasma_energy_eV": 1.31, "states_at_the_fermi_level_per_eV_cm3": 3.3e+21}, "rigid_bands'_change_with_spin_orbit_coupling": {"fermi_level's_depth_eV": -0.001, "optical_mass_percent": 0}}, "band_at_the_fermi_surface": {"slope_over_the_undoped_band's": 0.96, "at_each_pair_of_k_points": [0.96, 0.99, 0.99, 0.93], "with_only_the_seven_nearest_put_down_to_the_array": 0.93, "with_the_array's_own_slowing": 0.83, "weight_kept_percent": 85, "on_the_dopant_percent": 7.2, "mostly_in_its_shell": "s", "on_the_replaced_atom_when_undoped_percent": 1.6}, "scattering_potential_for_electrons_eV_ang3": 130.0}, "TASK, a meta-GGA made for band gaps": {"k_mesh": "3×3×3, through Γ", "spin": "It was run without spin.", "outcome": "Each dopant gives 1 free electron to the host's conduction band, or 3.4×10²⁰ cm⁻³.", "undoped_gap_eV": 1.992, "gap_change_eV": -0.051, "conduction_edge": {"shift_eV": -0.071, "weight_kept_percent": 95, "on_the_dopant_percent": 4.3, "split_between": [{"shift_eV": -0.134, "weight_percent": 40}, {"shift_eV": -0.044, "weight_percent": 48}]}, "valence_edge": {"shift_eV": -0.019, "weight_kept_percent": 99, "on_the_dopant_percent": 0.1}, "next_valleys": [{"band": "conduction", "at": "Γ", "from_the_edge_when_undoped_eV": 0.161, "change_eV": -0.004}, {"band": "conduction", "at": "0.94 of the way from Γ to M", "from_the_edge_when_undoped_eV": 0.354, "change_eV": 0.008}], "free_electrons": {"with_the_dopant": {"fermi_level_above_the_conduction_edge_eV": 0.344, "fermi_level_above_the_valence_edge_eV": 2.284, "optical_mass_in_electron_masses": 0.286, "unscreened_plasma_energy_eV": 1.28}, "undoped_in_a_uniform_background": {"gap_change_eV": -0.008, "fermi_level_above_the_conduction_edge_eV": 0.367, "optical_mass_in_electron_masses": 0.28, "unscreened_plasma_energy_eV": 1.3}, "undoped_with_rigid_bands": {"fermi_level_above_the_conduction_edge_eV": 0.369, "optical_mass_in_electron_masses": 0.28, "optical_mass_by_axis": {"across c": 0.263, "along c": 0.319}, "unscreened_plasma_energy_eV": 1.3, "states_at_the_fermi_level_per_eV_cm3": 2.9e+21}}, "band_at_the_fermi_surface": {"slope_over_the_undoped_band's": 0.98, "at_each_pair_of_k_points": [0.94, 0.99, 0.98], "with_only_the_seven_nearest_put_down_to_the_array": 0.94, "with_the_array's_own_slowing": 0.94, "weight_kept_percent": 78, "on_the_dopant_percent": 8.4, "mostly_in_its_shell": "s", "on_the_replaced_atom_when_undoped_percent": 1.6}, "scattering_potential_for_electrons_eV_ang3": 140.0, "notes": ["At some of the sampled k-points the unfolded band isn't well defined, and the values rest on the others."]}, "LAK, a meta-GGA made for gaps and bonding": {"k_mesh": "3×3×3, through Γ", "spin": "It was run without spin.", "outcome": "Each dopant gives 1 free electron to the host's conduction band, or 3.4×10²⁰ cm⁻³.", "undoped_gap_eV": 1.812, "gap_change_eV": -0.052, "conduction_edge": {"shift_eV": -0.075, "weight_kept_percent": 94, "on_the_dopant_percent": 4.5, "split_between": [{"shift_eV": -0.154, "weight_percent": 37}, {"shift_eV": -0.043, "weight_percent": 48}, {"shift_eV": 0.094, "weight_percent": 9}]}, "valence_edge": {"shift_eV": -0.023, "weight_kept_percent": 99, "on_the_dopant_percent": 0.1}, "next_valleys": [{"band": "conduction", "at": "Γ", "from_the_edge_when_undoped_eV": 0.144, "change_eV": -0.006}, {"band": "conduction", "at": "0.94 of the way from Γ to M", "from_the_edge_when_undoped_eV": 0.248, "change_eV": 0.025}], "free_electrons": {"with_the_dopant": {"fermi_level_above_the_conduction_edge_eV": 0.297, "fermi_level_above_the_valence_edge_eV": 2.057, "absorption_edge's_rise_eV": 0.111, "optical_mass_in_electron_masses": 0.315, "unscreened_plasma_energy_eV": 1.22}, "undoped_in_a_uniform_background": {"gap_change_eV": -0.002, "fermi_level_above_the_conduction_edge_eV": 0.313, "absorption_edge's_rise_eV": 0.177, "optical_mass_in_electron_masses": 0.309, "unscreened_plasma_energy_eV": 1.24}, "undoped_with_rigid_bands": {"fermi_level_above_the_conduction_edge_eV": 0.314, "absorption_edge's_rise_eV": 0.18, "optical_mass_in_electron_masses": 0.309, "optical_mass_by_axis": {"across c": 0.288, "along c": 0.361}, "unscreened_plasma_energy_eV": 1.24, "states_at_the_fermi_level_per_eV_cm3": 3.6e+21}}, "band_at_the_fermi_surface": {"slope_over_the_undoped_band's": 0.98, "at_each_pair_of_k_points": [0.97, 0.99, 0.98], "with_only_the_seven_nearest_put_down_to_the_array": 0.93, "with_the_array's_own_slowing": 0.9, "weight_kept_percent": 81, "on_the_dopant_percent": 7.7, "mostly_in_its_shell": "s", "on_the_replaced_atom_when_undoped_percent": 1.6}, "scattering_potential_for_electrons_eV_ang3": 150.0, "notes": ["At some of the sampled k-points the unfolded band isn't well defined, and the values rest on the others."]}, "no_result": {"HSE06": "It wasn't run in this cell."}, "agreement": "The methods agree on the number of free carriers. At the undoped lattice the gap narrows in r²SCAN, TASK and LAK. Against the rigid bands', the optical mass changes by no more than 8% in r²SCAN, TASK and LAK."}, "run_times": ["PBEsol relaxation of a doped cell in VASP, 6 runs (64 atoms): 164 to 445 s each on 8 vCPUs (AMD EPYC).", "r²SCAN relaxation of a doped cell in VASP, 3 runs (64 to 128 atoms): 1,558 to 6,978 s each on 32 vCPUs (AMD EPYC, Intel Xeon).", "r²SCAN bands of the doped cell in VASP (128 atoms): 3,195 s on 32 vCPUs (Intel Xeon).", "r²SCAN bands of the undoped cell in VASP (128 atoms): 4,716 s on 32 vCPUs (AMD EPYC).", "r²SCAN bands of the undoped cell with carriers in a uniform background in VASP (128 atoms): 3,211 s on 32 vCPUs (AMD EPYC).", "TASK bands of the doped cell in VASP (128 atoms): 3,724 s on 32 vCPUs (Intel Xeon).", "TASK bands of the undoped cell in VASP (128 atoms): 3,365 s on 32 vCPUs (AMD EPYC).", "TASK bands of the undoped cell with carriers in a uniform background in VASP (128 atoms): 2,274 s on 32 vCPUs (AMD EPYC).", "LAK bands of the doped cell in VASP (128 atoms): 3,305 s on 32 vCPUs (Intel Xeon).", "LAK bands of the undoped cell in VASP (128 atoms): 4,666 s on 32 vCPUs (AMD EPYC).", "LAK bands of the undoped cell with carriers in a uniform background in VASP (128 atoms): 3,963 s on 32 vCPUs (AMD EPYC).", "r²SCAN stress of the doped cell in VASP (128 atoms): 3,324 s on 32 vCPUs (AMD EPYC).", "r²SCAN stress of the undoped cell in VASP (128 atoms): 5,130 s on 32 vCPUs (AMD EPYC)."]}